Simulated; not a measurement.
{"molecule": "NH3", "what": "How ammonia ionises, takes up an electron and breaks into ions, in the gas", "formula": "H3N", "about": "Each species is calculated as one molecule in vacuum, in its lowest form found. Molecules are chosen to fill series, and some have never been made.", "series": ["The ions of the primary amines RNH2, in the gas", "The ions of alkylamines, in the gas", "The ions of MH3, in the gas", "The ions of NH2X, in the gas", "The ions of NX3, in the gas", "The ions of NHₙ, in the gas", "The ions of NH₃₋ₙFₙ, in the gas", "The ions of NH₃₋ₙClₙ, in the gas", "The ions of NH₃₋ₙBrₙ, in the gas", "The ions of NH₃₋ₙIₙ, in the gas", "Ions by the loss of H from the primary amines RNH2, in the gas", "Ions by the loss of H from alkylamines, in the gas", "Ions by the loss of H from MH3, in the gas", "Ions by the loss of H from NH2X, in the gas", "Ions by the loss of X from NH2X, in the gas", "Ions by the loss of X from NX3, in the gas", "Ions by the loss of H from NHₙ, in the gas", "Ions by the loss of H from NH₃₋ₙFₙ, in the gas", "Ions by the loss of H from NH₃₋ₙClₙ, in the gas", "Ions by the loss of H from NH₃₋ₙBrₙ, in the gas"], "method": {"program": "PySCF 2.15.1, with density fitting. Our own code converges most of its orbitals, by direct minimisation, moves the atoms, and does some of its sums in a faster order.", "structures": "Relaxed in ωB97X-D3(BJ) and def2-TZVP (def2-SVP on C and H past 12 atoms), with core potentials beyond Kr, and with diffuse s and p functions for an anion. Differences of its forces gave the harmonic vibrations. Hirshfeld's charges and spins rest on spherical, spin-restricted Hartree–Fock atoms in their ground configurations, with fractional fillings.", "search": "A neutral's shapes, conformers and spins were searched with the learned potential OrbMol-v2, and then with DFT. Each ion was relaxed in its likely spins, first in def2-SVP, from the neutral's structure, from forms that the potential proposed and, with up to 8 atoms, from stretched and bent ones. It's the lowest form that any start reached, even if its bonds changed. Other isomers weren't searched for, and may lie lower.", "energies": "Differences of single points on those structures, with all electrons and scalar relativity (X2C), in x2c-TZVPPall with diffuse s, p and d functions (on H, x2c-TZVPall with a diffuse s). Each electronic state is the lowest found in ωB97X-D3(BJ), and the other methods start from it. Open shells are unrestricted, and so is a singlet where that was found to lower it. The main method is ωB97M-V, whose VV10 term is added after convergence, and B2GP-PLYP is a double hybrid. Each species has the spin that is lowest in ωB97M-V, unless all three other functionals put another lower. PBE0, and r²SCAN more so, tend to spread a hole or an extra electron too widely, which makes such ions too stable. An anion counts only if it holds its electron, in ωB97M-V and at its own structure, since the energy of one that doesn't depends on the basis.", "CCSD(T)": "On BHandHLYP's determinant of the same state, in x2c-QZVPPall with diffuse s to f functions (on H, x2c-TZVPPall with diffuse s and p). The empty orbitals are cut to the natural ones with fillings over about 10⁻⁴, and MP2 adds the rest. The valence is correlated, with the outer core of groups 1 to 12 and the filled d shell of groups 13 and 14. It isn't extrapolated to a complete basis.", "shared_terms": "Every method's value includes the same spin–orbit shift, from two-component X2C with Boettger's screening, in a split-valence basis, with 30% exact and 70% non-collinear Slater exchange, whose spin part is scaled where a transition metal's spin would otherwise change. In tests that scaling itself lowered a state by up to 0.14 eV (2% of an ionisation energy), and which states had it isn't recorded. The shift can also miss much of a degenerate level's lowering, which matters most in small radicals of heavy metals. Adiabatic values and thresholds are for 0 K, with the same unscaled zero-point energies. Vertical ones have none. An affinity is positive where the anion lies below the neutral.", "neutrals_whose_search_was_refined_in_PBE0-D3(BJ)_in_dft": ["NH3", "NH2"]}, "checks_against_measurements": ["On 58 measured vertical ionisation energies of main-group molecules (all closed-shell, and mostly halides, hydrides and organics), ωB97M-V is off by a mean of 0.14 eV (1.3%), which passes the limit of 3% that was set beforehand, as do its trends. Its mean signed error is -0.7%, and its largest is 0.64 eV. Its differences between related molecules are 8% off, and 123 of the 123 that are clearly not zero have the right sign. The other methods' mean errors are PBE0-D3(BJ) 2.6% on 58, r²SCAN-D4 3.9% on 58, B2GP-PLYP-D3(BJ) 1.5% on 58, CCSD(T) 0.8% on 57.", "On 34 measured adiabatic ionisation energies of main-group molecules (mostly small hydrides, halides and alkyls, and none of Ga, In, Sn or Zn), ωB97M-V is off by a mean of 0.16 eV (1.6%), which passes the limit of 3% that was set beforehand, as do its trends. Its mean signed error is -1.5%, and its largest is 0.49 eV. Its differences between related molecules are 6% off, and 62 of the 63 that are clearly not zero have the right sign. The other methods' mean errors are PBE0-D3(BJ) 2.0% on 52, r²SCAN-D4 2.6% on 52, B2GP-PLYP-D3(BJ) 1.4% on 52, CCSD(T) 0.7% on 52. Cases that ωB97M-V was probably fitted to don't count for it.", "On 16 measured thresholds of dissociative ionisation (of halomethanes, three hydrides and three carbonyls), ωB97M-V is off by a mean of 0.25 eV (2.1%), which passes the limit of 3% that was set beforehand, as do its trends. Its mean signed error is -2.1%, and its largest is 0.86 eV. Its differences between related molecules are 8% off, and 20 of the 21 that are clearly not zero have the right sign. The other methods' mean errors are PBE0-D3(BJ) 0.8% on 16, r²SCAN-D4 2.1% on 16, B2GP-PLYP-D3(BJ) 4.0% on 16, CCSD(T) 1.0% on 14.", "Vertical affinities and the other thresholds have no check of their own."], "check_of_the_search": "120 of these molecules, of up to 25 atoms, were drawn at random and calculated again from other starts, with twice the search. Of 63 main-group ones, 59 kept their ionisation energies and adiabatic affinity within 0.05 eV (about 0.5% of an ionisation energy), and in 1 a value changed by over 0.2 eV or only one search found the ion. Of 57 with a transition metal, 54 kept their ionisation energies and adiabatic affinity within 0.05 eV (about 0.5% of an ionisation energy), and in none a value changed by over 0.2 eV or only one search found the ion.", "check_in_a_second_code": "Psi4 1.11 repeated ωB97M-V's single points for 56 small molecules drawn at random, from its own first guess and with no search for the electronic state. Of 99 adiabatic ionisation energies and affinities, 88 agree within 0.02 eV (about 0.2% of an ionisation energy, or 1% of an affinity), and 9 differ by over 0.1 eV. In 8 of those Psi4's total energies are the higher, as they would be if it stopped in a higher state. The median difference is 0.3 meV. ", "ionisation": {"vertical_ionisation_energy": {"eV": {"ωB97M-V": 10.88, "PBE0-D3(BJ)": 10.77, "r²SCAN-D4": 10.7, "B2GP-PLYP-D3(BJ)": 10.81, "CCSD(T)": 10.89}, "agreement": "They agree on its sign, and span 0.19 eV (2% of ωB97M-V's).", "of_which_eV": {"spin–orbit": 0.0}}, "adiabatic_ionisation_energy": {"eV": {"ωB97M-V": 10.12, "PBE0-D3(BJ)": 10.02, "r²SCAN-D4": 9.93, "B2GP-PLYP-D3(BJ)": 10.05, "CCSD(T)": 10.14}, "agreement": "They agree on its sign, and span 0.21 eV (2% of ωB97M-V's).", "of_which_eV": {"zero-point": -0.05, "spin–orbit": 0.0}}, "the_ion's_relaxation_from_the_neutral's_structure_in_ωB97M-V_eV": -0.71, "the_orbital_that_is_emptied_in_ωB97M-V": {"percent_on": {"N 2p": 91, "N 2s": 8}, "rms_radius_Å": 1.0, "without_that_electron_it_is_a": "doublet"}}, "attachment": {"notes": ["At the neutral's structure, NH3⁻ isn't bound in these calculations, so no vertical affinity is given.", "No form of NH3⁻ was found that holds its electron and lies less than 1 eV above NH3, in ωB97X-D3(BJ) and without zero-point energy."]}, "breaking": {"a_threshold_is": "The least energy that an electron has to bring, for two parts at rest in their lowest forms. An ion can appear later than that, since no barrier or rate of breaking is calculated, and attachment happens only at the molecule's resonances, which aren't calculated either. A negative threshold means that the step gives out energy. To break a bond into neutrals or an ion pair, an electron usually has to excite the molecule first, which can take several eV more than the energy given. Only the breaks that are listed were calculated, and another, such as one within a ligand or the loss of H2 or HX, may need less.", "breaks": [{"parts": [{"species": "NH2", "name": "amino radical", "spins": {"NH2": "doublet", "NH2⁺": "triplet", "NH2⁻": "singlet"}, "in_ωB97M-V_eV": {"adiabatic ionisation energy": 11.11, "adiabatic electron affinity": 0.67}}, {"species": "H", "name": "hydrogen atom", "spins": {"H": "doublet", "H⁺": "singlet", "H⁻": "singlet"}, "in_ωB97M-V_eV": {"adiabatic ionisation energy": 13.45, "adiabatic electron affinity": 0.76}}], "thresholds": [{"bond dissociation energy at 0 K": "NH3 → NH2 + H", "eV": {"ωB97M-V": 4.54, "PBE0-D3(BJ)": 4.41, "r²SCAN-D4": 4.36, "B2GP-PLYP-D3(BJ)": 4.45, "CCSD(T)": 4.53}, "agreement": "They agree on its sign, and span 0.18 eV (4% of ωB97M-V's).", "of_which_eV": {"zero-point": -0.42, "spin–orbit": 0.0}}, {"dissociative ionisation": "e⁻ + NH3 → NH2⁺ + H + 2 e⁻", "eV": {"ωB97M-V": 15.65, "PBE0-D3(BJ)": 15.51, "r²SCAN-D4": 15.44, "B2GP-PLYP-D3(BJ)": 15.53, "CCSD(T)": 15.66}, "agreement": "They agree on its sign, and span 0.22 eV (1% of ωB97M-V's).", "of_which_eV": {"zero-point": -0.48, "spin–orbit": 0.0}, "dissociation_energy_of_NH3⁺_into_these_in_ωB97M-V_eV": 5.53}, {"dissociative ionisation": "e⁻ + NH3 → NH2 + H⁺ + 2 e⁻", "eV": {"ωB97M-V": 17.99, "PBE0-D3(BJ)": 18.05, "r²SCAN-D4": 17.96, "B2GP-PLYP-D3(BJ)": 18.03, "CCSD(T)": 18.14}, "agreement": "They agree on its sign, and span 0.18 eV (1% of ωB97M-V's).", "of_which_eV": {"zero-point": -0.42, "spin–orbit": 0.0}, "dissociation_energy_of_NH3⁺_into_these_in_ωB97M-V_eV": 7.87}, {"dissociative attachment": "e⁻ + NH3 → NH2⁻ + H", "eV": {"ωB97M-V": 3.87, "PBE0-D3(BJ)": 3.87, "r²SCAN-D4": 3.83, "B2GP-PLYP-D3(BJ)": 3.81, "CCSD(T)": 3.81}, "agreement": "They agree on its sign, and span 0.06 eV (2% of ωB97M-V's).", "of_which_eV": {"zero-point": -0.43, "spin–orbit": 0.0}}, {"dissociative attachment": "e⁻ + NH3 → NH2 + H⁻", "eV": {"ωB97M-V": 3.78, "PBE0-D3(BJ)": 3.83, "r²SCAN-D4": 3.68, "B2GP-PLYP-D3(BJ)": 3.94, "CCSD(T)": 3.81}, "agreement": "They agree on its sign, and span 0.26 eV (7% of ωB97M-V's).", "of_which_eV": {"zero-point": -0.42, "spin–orbit": 0.0}}, {"ion pair": "e⁻ + NH3 → NH2⁺ + H⁻ + e⁻", "eV": {"ωB97M-V": 14.89, "PBE0-D3(BJ)": 14.92, "r²SCAN-D4": 14.76, "B2GP-PLYP-D3(BJ)": 15.02, "CCSD(T)": 14.94}, "agreement": "They agree on its sign, and span 0.26 eV (2% of ωB97M-V's).", "of_which_eV": {"zero-point": -0.48, "spin–orbit": 0.0}}]}], "notes": ["In ωB97M-V the lowest dissociative ionisation here is e⁻ + NH3 → NH2⁺ + H + 2 e⁻, at 15.65 eV. It's the lowest in the other methods too.", "In ωB97M-V the lowest dissociative attachment here is e⁻ + NH3 → NH2 + H⁻, at 3.78 eV. Another is lower in B2GP-PLYP-D3(BJ)."]}, "structures": [{"species": "NH3", "spin": "singlet", "in_ωB97X-D3(BJ)": {"parts": [{"part": "N", "count": 1, "Hirshfeld_charge_e": -0.33}, {"part": "H", "count": 3, "distances_Å": {"N–H": 1.013}, "Hirshfeld_charge_e": 0.11}], "angles_degrees": {"H–N–H": [107]}, "zero_point_energy_eV": 0.94, "harmonic_wavenumbers_cm⁻¹": "1032 1677 1677 3509 3632 3632", "atoms_Å": "N 0.000 0.000 0.000; H 0.787 -0.512 -0.382; H 0.268 0.976 0.043; H -0.132 -0.318 0.953"}}, {"species": "NH3⁺", "spin": "doublet", "⟨S²⟩_in_ωB97M-V": 0.75, "starts_relaxed": {"by the learned potential": 18, "by DFT": 7}, "in_ωB97X-D3(BJ)": {"parts": [{"part": "N", "count": 1, "Hirshfeld_charge_e": 0.22, "Hirshfeld_spin": 0.9}, {"part": "H", "count": 3, "distances_Å": {"N–H": 1.025}, "Hirshfeld_charge_e": 0.26, "Hirshfeld_spin": 0.04}], "angles_degrees": {"H–N–H": [120]}, "zero_point_energy_eV": 0.892, "harmonic_wavenumbers_cm⁻¹": "870 1536 1536 3369 3541 3541", "atoms_Å": "N 0.000 0.000 0.000; H 0.506 -0.602 -0.658; H -0.054 1.010 -0.167; H -0.450 -0.408 0.826"}}], "run_times": ["ωB97X-D3(BJ) relaxations of a neutral species, with its vibrations, and its single points in four functionals and with spin–orbit coupling, and its ions at that structure, its Hartree–Fock orbitals and its dipole in small fields, in PySCF, 3 runs (1 to 4 atoms): 6 to 36 s each on 4 vCPUs (AMD EPYC).", "CCSD(T) in a quadruple-zeta basis, in PySCF, 8 runs (1 to 4 atoms): 4 to 10 s each on 4 vCPUs (AMD EPYC).", "search over the ions' shapes, conformers and spins, with the learned potential OrbMol-v2, 2 runs (3 to 4 atoms): 15 to 16 s each on 4 vCPUs (AMD EPYC).", "ωB97X-D3(BJ) relaxations of a cation, with its vibrations, and its single points in four functionals and with spin–orbit coupling, in PySCF, 3 runs (1 to 4 atoms): 4 to 30 s each on 4 vCPUs (AMD EPYC).", "ωB97X-D3(BJ) relaxations of an anion, in PySCF (4 atoms): 21 s on 4 vCPUs (AMD EPYC).", "ωB97X-D3(BJ) relaxations of an anion, with its vibrations, and its single points in four functionals and with spin–orbit coupling, in PySCF, 2 runs (1 to 3 atoms): 4 to 26 s each on 4 vCPUs (AMD EPYC)."]}